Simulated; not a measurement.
{"material": "amorphous SiO₂/largely crystalline HfO₂ with an oxide layer of Gd, at 10.9×10¹⁴ cations/cm²", "family": "thinner and thicker dipole layers between amorphous silica and largely crystalline hafnia", "design": {"dopant": "Gd", "codopant": null, "share": 50, "cations": 12}, "added_cations_1e14_per_cm2": {"Gd": 10.88}, "method": "Learned potentials made this structure. NEP89 quenched the two films, and PET-MAD relaxed them, and then, with every mass set to 25 u, melted the middle of the stack at 5000 K, held it at 3200 K for 4.5 ps, cooled it to 1400 K in 9 ps and then to 100 K, and relaxed it. r²SCAN in VASP at 420 eV (PAW, Γ point, dipole correction) then relaxed it for up to 12 steps, towards 0.12 eV/Å. Atoms tagged 0 stayed where the potentials put them, and those tagged 2 moved as one body. A threshold shift is the vacuum step of a blank, which is the same stack with a layer of HfO₂, less this stack's. The learned potential is poor for open 4f shells, so it melted Y in place of Gd, and only the DFT relaxation tells the two apart. There Gd is trivalent, with its 4f electrons held in the core, so their levels are left out of the gap. Our DFT code has no PAW file of Eu, Gd or Yb with 4f in the core, so VASP calculated these cells. The undoped ones are our DFT code's. The blank's layer has as many cations as this one. What HSE06 adds to the blank is taken from a blank with eight. No cell was tested for whether bonds still join the silica to the hafnia.", "check_against_measurements": "At this dose the method failed its check. With La, Al and Y, mean shifts from the blank were 0.37 V off, where predicting no shift gives 0.29, though the three came out in the measured order. From the stack with no layer, which wasn't the check's zero, they were 0.20 V off. The measured values were interpolated or scaled from other doses, and the other elements and quantities are unchecked at this one. Measured with Gd alone, in other stacks: about −0.35 V from a cap of unknown dose, though +0.11 V without the gate's silicon overlayer (Caraveo-Frescas et al., Applied Physics Letters, 2012).", "limits": "There is no silicon channel, gate metal or fixed charge, and the layer was put at the interface by hand. The potentials have no explicit long-range electrostatics. PET-MAD's energies favour large dipoles more than r²SCAN's do, so it probably exaggerates differences between layers. The slab's free faces can set its gap. The melt's height is fixed by an assumed volume for each oxide, which the added thickness mostly repeats.", "note": "This is one small glass. Its step scatters from glass to glass by 0.6 to 1.2 V, depending on the layer, so only the mean of many is a prediction. A state's shares are of its weight inside VASP's PAW spheres, and another division would give other shares.", "zero_of_the_shifts": "The blank only adds HfO₂ to HfO₂, which should shift nothing, yet its vacuum step lies 0.41 ± 0.05 V from that of the stack with no layer, for an unknown cause. So the zero of these shifts is unsure by about that much, and those from the blank were mostly more negative than the measured ones.", "threshold_shift_of_all_cells_V": {"mean": -0.701, "standard_error": 0.078, "cells": 128, "mean_from_the_stack_with_no_layer": -0.291}, "r2SCAN": {"vacuum_step_hafnia_less_silica_eV": -0.418, "slab_gap_eV": 3.984, "highest_filled_state_shares": {"O": 0.93, "Si": 0.0, "Hf": 0.04, "Gd": 0.02}, "lowest_empty_state_shares": {"O": 0.29, "Si": 0.04, "Hf": 0.08, "Gd": 0.58}, "threshold_shift_V": -0.693, "largest_force_left_eV_per_angstrom": 0.091, "dopants": {"Gd": {"effective_coordination_number": 5.55, "oxygen_bond_angstrom": 2.283, "share_of_its_oxygens_on_Si": 0.3, "share_of_its_oxygens_on_Hf": 0.62}}, "Si_O_Si_bridges": 42, "oxygens_on_one_Si": 12, "O_O_bonds": 0}, "structure_from_the_learned_potentials": {"cell_angstrom": [10.5, 10.5, 31.0], "elements": "O O O Si O Si Si Si O O O O O O Si O Si Si O O O O O O Si O Si O O Si Si Si O Si O O O Si Si O O O O O O O O Si O O O Si O Si O O O O O O Si O Si O Si O Si O Si O Si O O O O O O O Hf O O O O O O Hf Hf Hf O Hf O Hf O O Hf O O O O O O O O O O Hf O O Hf O O O O Hf O Hf Hf O O O O Hf O Hf O O Hf O O O Hf Hf O O Hf Hf Hf Hf O Hf Hf O O Hf Gd Gd Gd Gd O O Gd O O O Gd O O O O Gd Gd O O Gd O O Gd O Gd O O O Gd O", "tags": "101000111111111001111000110001010101111100111011101011100000001001110000112112112122122211111222121211211222112211112222212112211111212222212221111111111111111111111111111111", "positions_angstrom": [[5.671, 7.669, 11.63], [4.009, 0.845, 6.02], [1.368, 4.236, 13.24], [4.506, 9.771, 6.135], [3.148, 3.468, 6.487], [2.521, 4.906, 7.083], [3.48, 4.919, 10.015], [9.228, 2.921, 9.578], [6.603, 2.26, 13.068], [9.963, 5.534, 11.879], [9.198, 2.226, 13.127], [0.07, 2.622, 10.423], [2.98, 8.546, 11.334], [8.282, 7.265, 12.792], [5.034, 2.753, 12.658], [4.399, 2.02, 8.38], [7.486, 9.611, 6.326], [4.006, 2.069, 9.97], [0.977, 0.938, 14.792], [5.846, 9.809, 10.077], [7.296, 9.64, 12.283], [7.993, 0.663, 6.185], [10.472, 0.589, 6.569], [8.596, 8.468, 5.912], [5.857, 9.296, 11.621], [7.494, 6.06, 10.641], [9.773, 7.464, 6.468], [3.448, 8.718, 5.423], [9.188, 4.302, 8.597], [1.032, 1.816, 16.164], [3.411, 1.947, 7.082], [8.353, 5.818, 11.999], [0.634, 7.739, 5.578], [0.468, 5.59, 13.18], [2.069, 1.305, 7.74], [1.83, 0.078, 12.403], [1.364, 7.008, 12.86], [8.678, 8.784, 12.172], [1.943, 7.316, 11.305], [8.056, 2.974, 10.753], [2.666, 6.396, 6.375], [0.243, 10.16, 8.965], [9.705, 9.239, 13.321], [3.242, 0.679, 10.356], [3.026, 3.373, 10.278], [9.349, 5.873, 6.395], [9.105, 8.772, 10.58], [3.171, 10.162, 11.624], [0.849, 7.758, 10.244], [8.902, 1.745, 8.463], [5.174, 2.368, 11.041], [9.834, 4.478, 7.108], [5.004, 5.286, 10.427], [7.933, 2.952, 12.388], [2.541, 5.896, 10.883], [1.863, 9.152, 7.264], [10.144, 7.732, 8.044], [6.03, 9.548, 5.553], [9.42, 3.087, 6.303], [0.948, 4.583, 7.257], [9.185, 1.55, 6.863], [3.348, 5.159, 8.441], [5.956, 6.584, 10.438], [7.209, 9.273, 7.889], [2.166, 7.961, 6.149], [4.84, 4.259, 13.239], [10.285, 8.638, 9.416], [7.819, 4.548, 12.84], [1.078, 0.036, 7.625], [4.611, 9.432, 7.732], [5.838, 8.989, 8.687], [5.655, 7.423, 9.075], [0.704, 2.907, 19.784], [8.495, 2.903, 19.552], [1.688, 4.385, 25.524], [2.941, 7.648, 18.044], [5.802, 6.394, 19.956], [4.127, 0.876, 25.574], [6.93, 9.561, 21.49], [5.648, 7.718, 17.551], [1.724, 2.638, 23.567], [5.984, 2.696, 20.041], [1.687, 0.885, 25.521], [6.94, 7.88, 25.525], [0.548, 0.902, 21.798], [5.565, 4.379, 24.051], [0.317, 4.382, 24.049], [8.233, 6.128, 25.149], [5.832, 4.507, 21.905], [6.985, 2.649, 18.086], [8.255, 7.994, 21.424], [1.999, 6.109, 21.439], [5.866, 0.866, 21.926], [4.13, 4.378, 25.575], [5.565, 0.877, 24.052], [9.378, 0.881, 25.577], [7.742, 3.208, 16.228], [1.726, 9.63, 23.567], [0.667, 5.983, 19.901], [9.381, 4.38, 25.574], [3.027, 0.944, 21.484], [5.775, 9.441, 19.794], [9.696, 2.633, 23.759], [8.225, 0.637, 20.925], [8.041, 6.125, 16.397], [8.231, 9.628, 25.15], [9.701, 9.633, 23.761], [4.448, 2.628, 23.761], [4.194, 7.888, 19.619], [8.374, 4.302, 21.698], [6.975, 6.13, 23.565], [9.699, 6.13, 23.755], [0.616, 7.9, 21.879], [7.077, 6.403, 18.183], [5.815, 7.854, 22.014], [7.36, 2.47, 21.46], [8.23, 2.63, 25.151], [4.45, 9.627, 23.759], [6.976, 9.624, 23.568], [6.94, 4.382, 25.521], [1.689, 7.879, 25.518], [9.803, 4.407, 20.217], [1.726, 6.127, 23.562], [9.313, 4.542, 16.129], [0.48, 9.581, 19.636], [4.45, 6.128, 23.758], [0.314, 0.884, 24.051], [5.666, 1.175, 17.882], [3.109, 9.752, 19.499], [0.558, 4.38, 21.913], [1.8, 9.727, 21.315], [1.97, 2.664, 21.416], [9.381, 7.878, 25.571], [8.355, 0.989, 17.687], [0.317, 7.879, 24.046], [5.568, 7.877, 24.051], [2.981, 6.127, 25.147], [2.98, 2.629, 25.15], [4.13, 7.877, 25.575], [7.154, 6.199, 21.514], [2.981, 9.626, 25.149], [6.973, 2.628, 23.568], [6.937, 0.879, 25.521], [4.701, 4.426, 20.221], [3.163, 3.856, 14.552], [8.867, 7.98, 15.303], [6.876, 9.776, 17.671], [4.527, 0.95, 19.879], [0.184, 8.696, 16.046], [3.065, 7.881, 21.274], [9.787, 7.76, 19.962], [3.149, 4.365, 21.707], [3.36, 2.996, 19.528], [3.315, 5.796, 19.637], [1.318, 9.345, 14.24], [10.171, 5.752, 14.598], [10.312, 4.673, 17.78], [2.915, 8.999, 15.642], [8.393, 5.909, 19.737], [0.856, 2.143, 12.334], [2.077, 4.436, 18.075], [6.127, 4.536, 18.197], [2.283, 2.81, 16.376], [8.536, 1.275, 15.31], [10.206, 2.722, 15.85], [3.684, 2.061, 13.27], [9.91, 1.087, 19.389], [3.065, 5.321, 16.211], [1.7, 9.373, 17.606], [8.265, 8.18, 18.31], [0.842, 0.924, 17.504], [7.668, 9.751, 15.6], [3.951, 7.255, 16.254], [4.641, 10.071, 12.361]]}, "structure_after_r2SCAN": {"cell_angstrom": [10.5, 10.5, 31.0], "elements": "O O O Si O Si Si Si O O O O O O Si O Si Si O O O O O O Si O Si O O Si Si Si O Si O O O Si Si O O O O O O O O Si O O O Si O Si O O O O O O Si O Si O Si O Si O Si O Si O O O O O O O Hf O O O O O O Hf Hf Hf O Hf O Hf O O Hf O O O O O O O O O O Hf O O Hf O O O O Hf O Hf Hf O O O O Hf O Hf O O Hf O O O Hf Hf O O Hf Hf Hf Hf O Hf Hf O O Hf Gd Gd Gd Gd O O Gd O O O Gd O O O O Gd Gd O O Gd O O Gd O Gd O O O Gd O", "tags": "101000111111111001111000110001010101111100111011101011100000001001110000112112112122122211111222121211211222112211112222212112211111212222212221111111111111111111111111111111", "positions_angstrom": [[5.701, 7.662, 11.635], [4.009, 0.845, 6.02], [1.468, 4.403, 13.105], [4.506, 9.771, 6.135], [3.148, 3.468, 6.487], [2.521, 4.906, 7.083], [3.53, 4.926, 10.007], [9.246, 2.937, 9.536], [6.736, 2.308, 13.017], [10.05, 5.683, 11.74], [9.297, 2.254, 12.893], [0.107, 2.686, 10.336], [3.092, 8.572, 11.128], [8.302, 7.325, 12.727], [5.16, 2.791, 12.565], [4.399, 2.02, 8.38], [7.486, 9.611, 6.326], [4.093, 2.088, 9.961], [1.097, 1.19, 14.488], [5.836, 9.812, 10.066], [7.296, 9.688, 12.225], [7.993, 0.663, 6.185], [10.472, 0.589, 6.569], [8.596, 8.468, 5.912], [5.865, 9.298, 11.607], [7.536, 6.084, 10.59], [9.773, 7.464, 6.468], [3.448, 8.718, 5.423], [9.188, 4.302, 8.597], [0.945, 2.13, 15.811], [3.411, 1.947, 7.082], [8.439, 5.901, 11.926], [0.634, 7.739, 5.578], [0.554, 5.743, 13.046], [2.069, 1.305, 7.74], [1.856, 0.101, 12.181], [1.468, 7.147, 12.755], [8.676, 8.836, 12.12], [2.027, 7.376, 11.194], [8.034, 3.035, 10.641], [2.666, 6.396, 6.375], [0.243, 10.16, 8.965], [9.7, 9.363, 13.221], [3.359, 0.687, 10.27], [3.106, 3.378, 10.32], [9.349, 5.873, 6.395], [9.095, 8.767, 10.53], [3.233, 10.167, 11.507], [0.89, 7.79, 10.182], [8.902, 1.745, 8.463], [5.316, 2.352, 10.968], [9.834, 4.478, 7.108], [5.057, 5.281, 10.384], [8.027, 3.022, 12.256], [2.594, 5.928, 10.84], [1.863, 9.152, 7.264], [10.144, 7.732, 8.044], [6.03, 9.548, 5.553], [9.42, 3.087, 6.303], [0.948, 4.583, 7.257], [9.185, 1.55, 6.863], [3.348, 5.159, 8.441], [5.993, 6.586, 10.428], [7.209, 9.273, 7.889], [2.166, 7.961, 6.149], [5.034, 4.333, 13.028], [10.285, 8.644, 9.401], [7.986, 4.597, 12.777], [1.078, 0.036, 7.625], [4.611, 9.432, 7.732], [5.838, 8.989, 8.687], [5.655, 7.423, 9.075], [0.676, 3.28, 19.38], [8.445, 3.269, 19.162], [1.682, 4.755, 25.077], [3.03, 7.979, 17.687], [5.796, 6.698, 19.571], [4.121, 1.246, 25.127], [6.947, 9.93, 21.081], [5.654, 8.006, 17.242], [1.717, 3.008, 23.121], [5.954, 3.067, 19.635], [1.681, 1.255, 25.074], [6.934, 8.249, 25.078], [0.513, 1.266, 21.371], [5.559, 4.749, 23.604], [0.31, 4.751, 23.602], [8.227, 6.498, 24.702], [5.841, 4.846, 21.485], [6.92, 2.953, 17.71], [8.237, 8.365, 20.883], [1.972, 6.464, 21.023], [5.843, 1.228, 21.5], [4.124, 4.748, 25.128], [5.558, 1.247, 23.605], [9.371, 1.25, 25.13], [7.613, 3.463, 15.859], [1.719, 9.999, 23.12], [0.679, 6.293, 19.425], [9.374, 4.75, 25.128], [2.968, 1.313, 21.101], [5.786, 9.772, 19.41], [9.69, 3.002, 23.312], [8.173, 1.015, 20.525], [7.897, 6.275, 16.014], [8.225, 9.997, 24.703], [9.695, 10.003, 23.314], [4.442, 2.997, 23.314], [4.222, 8.202, 19.291], [8.364, 4.682, 21.284], [6.969, 6.5, 23.119], [9.693, 6.5, 23.308], [0.597, 8.229, 21.431], [7.024, 6.64, 17.797], [5.82, 8.217, 21.572], [7.328, 2.87, 21.046], [8.224, 3.0, 24.705], [4.443, 9.996, 23.312], [6.97, 9.994, 23.121], [6.933, 4.752, 25.075], [1.683, 8.248, 25.071], [9.768, 4.753, 19.788], [1.72, 6.496, 23.116], [9.201, 4.751, 15.766], [0.521, 9.942, 19.262], [4.444, 6.497, 23.312], [0.308, 1.253, 23.604], [5.576, 1.532, 17.456], [3.142, 10.056, 19.199], [0.542, 4.763, 21.477], [1.792, 10.068, 20.928], [1.941, 3.033, 21.004], [9.375, 8.248, 25.124], [8.258, 1.298, 17.345], [0.31, 8.249, 23.6], [5.562, 8.247, 23.605], [2.974, 6.497, 24.7], [2.973, 2.999, 24.703], [4.123, 8.247, 25.128], [7.159, 6.566, 21.092], [2.975, 9.996, 24.702], [6.967, 2.998, 23.122], [6.93, 1.248, 25.075], [4.663, 4.77, 19.851], [3.311, 4.087, 14.392], [8.868, 8.22, 15.333], [6.774, 10.088, 17.309], [4.514, 1.305, 19.541], [0.289, 8.906, 15.949], [3.051, 8.215, 20.913], [9.81, 8.099, 19.423], [3.133, 4.718, 21.322], [3.315, 3.358, 19.171], [3.311, 6.169, 19.303], [1.309, 9.5, 14.054], [10.228, 5.957, 14.42], [10.147, 4.93, 17.428], [3.028, 9.381, 15.349], [8.366, 6.246, 19.31], [1.01, 2.24, 12.238], [1.986, 4.841, 17.755], [6.037, 4.843, 17.782], [2.155, 3.159, 16.094], [8.329, 1.517, 14.93], [10.1, 2.96, 15.415], [3.792, 2.15, 13.166], [9.895, 1.439, 19.027], [3.064, 5.659, 15.905], [1.85, 9.79, 17.296], [8.304, 8.407, 17.667], [0.736, 1.254, 17.144], [7.577, 9.978, 15.265], [4.027, 7.578, 15.859], [4.642, 10.056, 12.353]]}, "run_times": ["melt and quench of 2 cells with the learned potential PET-MAD, 64 runs (174 atoms): 2,160 to 6,438 s each on 4 vCPUs (AMD EPYC, Intel Xeon).", "r²SCAN relaxation in VASP, 128 runs (174 atoms): 1,332 to 7,507 s each on 16 vCPUs (AMD EPYC, Intel Xeon).", "HSE06 single point in VASP, 4 runs (174 atoms): 1,498 to 1,744 s each on 16 vCPUs (AMD EPYC)."]}